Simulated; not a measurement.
{"formula": "Sc6Co2Pt", "space_group": "Immm", "property": "relaxed structure and formation energy", "method": {"name": "r²SCAN", "program": "dft", "known_error": "On magnetic metals in our tests, it missed measured formation enthalpies by 0.08 eV per atom and volumes by 2% on average. Its competing phases and elements may have used any of our builds. Put on one zero, their energies agreed within 0.13 meV per atom in nine of ten, but about one magnetic run in fifty ended in another state."}, "notes": ["A learned potential took the relaxation's first steps, and DFT finished it. No distortion of lower symmetry was looked for, except any that an order of spins or orbitals brings, so the crystal may be unstable against one.", "The values with spin–orbit coupling rest on a further run, with no atom moved and the spins started along c. All the others leave it out.", "The hull is built from a list of measured and predicted phases of these elements, in the same method. Most of those were relaxed by a learned potential and then loosely by DFT, which in a few left the potential's cell as it was.", "In our tests the cohesive energies of 22 transition metals missed by 0.4 eV per atom on average, and a compound carries its elements' errors in proportion.", "The states at the Fermi level are averaged over about 0.1 eV.", "A label such as Sc1 counts that element's sites, in the structure's order.", "The formation energy is relative to hcp Sc (ferromagnetic in r²SCAN, unlike the real metal; the moments lower that metal by about 40 meV per Sc atom), ferromagnetic fcc Co (lower in r²SCAN than its usual form) and fcc Pt.", "Our list of phases has no other structure of this formula, so none was compared.", "r²SCAN puts the magnetic metals Cr, Fe and Co too low in energy beside many of their compounds, so one that has been made can seem unstable, most of all where that element is among its competing phases. In our tests, the formation energies of CoSb, Co₂P, Zr₂Co, HfCo₂, FeGe, FeSi and Cr₃Si lay about 0.1 to 0.2 eV per atom above measured ones, but those of Pt's alloys with Cr or Fe (CrPt₃, FePt, FePt₃ and Fe₃Pt) lay about as far below.", "r²SCAN can give a metal moments that are too large, or that the real one lacks, and can choose the wrong order."], "values": {"formation_energy_eV_per_atom": -0.442, "energy_above_hull_meV_per_atom": 38, "cohesive_energy_eV_per_atom": 4.81, "band_gap_eV": 0.0, "states_at_fermi_level_per_eV_per_atom": 0.69, "unenhanced_sommerfeld_coefficient_mJ_per_K2_per_mol_of_atoms": 1.63, "density_g_per_cm3": 5.69, "volume_Å3_per_atom": 18.9, "magnetic_order": "antiferromagnetic", "kind_of_order_is_decided_in_this_method": true, "net_moment_μB_per_formula_unit": 0.0, "formation_energy_with_spin_orbit_eV_per_atom": -0.442, "band_gap_with_spin_orbit_eV": 0.0, "states_at_fermi_level_with_spin_orbit_per_eV_per_atom": 0.7, "dimensions_of_bonding": 3, "is_polar": false, "nearest_neighbours_Å": {"Co–Co": 2.12, "Sc–Co": 2.54, "Sc–Pt": 2.79}, "neighbours": {"Sc1": "3 Co (1 at 2.54 and 2 at 2.67 Å), 9 Sc at 3.08 to 3.33 Å and 1 Pt at 3.09 Å", "Sc2": "2 Co at 2.60 and 2.89 Å, 2 Pt at 2.79 and 2.80 Å and 9 Sc at 3.20 to 3.36 Å", "Sc3": "3 Co at 2.77 Å, 2 Pt at 2.85 and 3.42 Å and 9 Sc at 3.14 to 3.33 Å", "Co1": "8 Sc (2 at 2.60, 4 at 2.67 and 2 at 2.77 Å), 1 Co at 2.64 Å and 1 Pt at 3.00 Å", "Co2": "1 Co at 2.12 Å and 8 Sc (2 at 2.54, 4 at 2.77 and 2 at 2.89 Å)", "Pt1": "8 Sc (4 at 2.80 and 4 at 2.85 Å) and 2 Co at 3.00 Å", "Pt2": "12 Sc (4 at 2.79, 4 at 3.09 and 4 at 3.42 Å) [distorted icosahedron]"}, "lowest_mixture_of_other_formulas": [{"formula": "ScCo", "space_group": "Pm-3m", "share_of_atoms": 0.444, "formation_energy_eV_per_atom": -0.295, "structure_is_from": "the Materials Project"}, {"formula": "Sc2Pt", "space_group": "Pnma", "share_of_atoms": 0.333, "formation_energy_eV_per_atom": -1.047, "structure_is_from": "the Materials Project"}, {"formula": "Sc", "share_of_atoms": 0.222}], "energy_above_that_mixture_meV_per_atom": 38}, "structure": {"cell": {"a": 8.646, "b": 8.807, "c": 8.935}, "sites": [["Sc", "8l", 0, 0.1963, 0.1726], ["Sc", "8m", 0.3058, 0, 0.2502], ["Sc", "8n", 0.3184, 0.2698, 0], ["Co", "4e", 0.1529, 0, 0], ["Co", "4i", 0, 0, 0.3815], ["Pt", "2b", 0, 0.5, 0.5], ["Pt", "2d", 0.5, 0, 0.5]], "relaxed_in": "r²SCAN", "before_relaxation": {"source": "a calculated one from the Alexandria database", "space_group": "Immm", "cell": {"a": 8.599, "b": 8.768, "c": 9.052}, "sites": [["Sc", "8l", 0, 0.1954, 0.1738], ["Sc", "8m", 0.3053, 0, 0.2477], ["Sc", "8n", 0.3182, 0.2722, 0], ["Co", "4e", 0.1559, 0, 0], ["Co", "4i", 0, 0, 0.3786], ["Pt", "2b", 0, 0.5, 0.5], ["Pt", "2d", 0.5, 0, 0.5]]}}, "notes_on_the_results": {"notes": ["The relaxed crystal is itself among the listed phases, one from Alexandria."]}, "run_times": {"relaxation_and_ground_state": ["The learned potential PET-OMat, first guess at the structure, which DFT may not use (18 atoms): 9 s on 4 vCPUs (Intel Xeon).", "r²SCAN single point, 2 runs (18 atoms): 18 s (5×5×5 k-mesh, light settings) and 42 s (3×3×3 k-mesh, spin-polarised) on 4 vCPUs (AMD EPYC).", "r²SCAN single point, 23 runs (spin-polarised): from 20 s (18 atoms, 5×5×5 k-mesh, light settings) to 2.9 min (36 atoms, 96 k-points, light settings) on 16 vCPUs (AMD EPYC), summing to 29 min.", "r²SCAN relaxation, 2 runs (spin-polarised): 86 s (36 atoms, 54 k-points, 7 steps) and 88 s (18 atoms, 108 k-points, 4 steps) on 16 vCPUs (AMD EPYC).", "r²SCAN single point with band energies (36 atoms, 128 k-points, bands at 92 k-points, spin-polarised): 2.8 min on 16 vCPUs (AMD EPYC).", "r²SCAN single point with density of states (36 atoms, 36 k-points, 288-point k-mesh for the density of states, spin-polarised): 94 s on 16 vCPUs (AMD EPYC).", "r²SCAN+SOC single point with density of states (36 atoms, 36 k-points, 288-point k-mesh for the density of states): 6.9 min on 16 vCPUs (AMD EPYC).", "Together these used 12 vCPU-hours."]}}